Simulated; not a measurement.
{"formula": "Fe4Ga", "space_group": "I4/m", "property": "barrier to an atom's migration", "of": {"atom": "Fe", "mechanism": "vacancy", "path": "the easiest that leads in all three directions"}, "method": {"name": "r²SCAN in a supercell, on paths from nudged elastic bands in the learned potential PET-OMat", "program": "The DFT code, with UPET 0.3.1 and ASE 3.30 for the paths", "known_error": "For vacancies in eight pure metals in our tests, plain r²SCAN missed measured barriers by 0.12 eV on average."}, "notes": ["The barrier is the least energy, above the lowest form of one isolated vacancy, at which the hops that were found join into one network in three directions. The energy to make the vacancy, its binding to other defects, and zero-point motion are left out.", "The supercell has 80 atoms and repeats every 11.1 Å, with the crystal's lattice held. The vacancy is neutral, since the crystal is a metal.", "The potential's own figures and the size corrections come from structures that the learned potential PET-OMat relaxed and DFT didn't. The potential was trained on PBE.", "Each energy has its own size correction, for the strain between the defect and its periodic copies, which the potential finds in a cell of 320 atoms.", "For such a defect a potential can be much farther from DFT than for a simple ion in a salt. PET-OMat takes no spins as input, and learned mostly from parallel ones.", "The search follows a limited number of forms and hops, and can miss a lower path.", "Fixed settings of the search for hops, unless a run says otherwise: BFGS relaxes the defect's forms to 0.015 eV/Å or for 150 steps, whichever comes first. Each hop is first relaxed halfway along, in up to 5 of the roomiest ways past the atoms in between. Only hops that may bear on a barrier, and a few more, get a band, by one of those ways. Another way gets one only if its middle lies below that band's top, so a lower way can be missed. A band starts with 5 to 9 images between its ends, and has springs of 1 eV/Å² and the improved tangent. FIRE moves it to 0.3 eV/Å or for 25 steps, and then, with its top image climbing and looser limits for the others, to 0.04 eV/Å or for 80 steps. A band that passes a resting place is split there. A top image that hasn't settled is then moved on its own, by BFGS. A hop is given up if its ends relax to other places, if over 0.12 eV/Å is left on its top image, or if an atom jumps over 2.2 Å between images. In a larger cell BFGS relaxes each form and saddle to 0.01 eV/Å or for 110 steps, with a saddle kept from moving along its unstable mode, or along its band if none is found. It counts as lost there if its fastest atom's distance to one of its 4 nearest neighbours changes by over 0.3 Å. Any band still running 120 minutes into the search is stopped, and so is any relaxation at 180 minutes.", "Fixed settings of the denser bands in PET-OMat: up to 12 hops that still have no saddle, and may decide the easiest path or the barrier that was asked for, get such bands from two starts, and keep the lower. Those have 7 to 35 images between their ends, whatever number the run has set, and springs of 5 eV/Å². FIRE moves them whole for up to 250 steps, and only then do their top images climb, by BFGS. They are given up 220 minutes into the search, and in this potential the search's other two limits on time are 180 minutes longer than usual.", "Fixed settings of DFT's correction of a hop: it takes up to 10 quasi-Newton steps, which start from the potential's force constants and move no atom over 0.2 Å. They end once the next is predicted to change the energy by under 0.02 eV, or 0.06 after the last that is allowed, and that change is added. A saddle whose first forces reach 0.15 eV/Å (rms) is also tested by a step off it, if any step is left.", "The remaining notes are on the crystal's structure and ground state.", "r²SCAN puts the magnetic metals Cr, Fe and Co too low in energy beside many of their compounds, so one that has been made can seem unstable, most of all where that element is among its competing phases.", "r²SCAN can give a metal moments that are too large, or that the real one lacks, and can choose the wrong order."], "caution": "Some of these results are doubtful; see the notes after them.", "values": {"barrier_in_all_three_directions_eV": 0.82, "hops_calculated_in_DFT": [{"between": "two Fe sites", "length_Å": 2.64, "saddle_above_the_lowest_form_eV": 0.82}], "neighbours_of_the_moving_atom": {"at_the_limiting_saddle": "3 Fe at 2.34 to 2.42 Å and 2 Ga at 2.43 to 2.68 Å", "nearest_other_atom_there": "Fe at 2.78 Å", "nearest_Fe_there_had_they_not_moved": "2.14 to 2.24 Å", "nearest_Fe_when_it_is_on_its_lattice_site": "9 at 2.48 to 2.64 Å"}, "size_correction_in_the_barrier_eV": -0.05, "by_the_learned_potential_alone": {"barrier_in_all_three_directions_eV": 0.91, "energies_along_the_limiting_hop_without_size_correction_eV": [0.0, 0.21, 0.71, 0.96, 0.76, 0.24, 0.0], "limiting_hop_bows_by_Å": 0.0}}, "structure": {"cell": {"a": 5.58, "c": 3.917}, "sites": [["Fe", "8h", 0.2018, 0.4008, 0], ["Ga", "2a", 0, 0, 0]], "relaxed_in": "r²SCAN", "starting_structure": "a calculated one from the Alexandria database"}, "ground_state": {"method": "r²SCAN", "program": "dft", "energy_above_hull_meV_per_atom": 69, "magnetic_order": "ferromagnetic"}, "notes_on_the_results": {"notes": ["The path also needs 1 other kind of hop, with a lower saddle, which this calculation left to the potential. Only hops between Fe's own sites were tried, though in an alloy a path through another element's may be lower.", "The supercell's net moment is 164.0 μB with the vacancy at rest, and 164.1 at the saddle, where the moving Fe has 2.9. Each was started from one pattern of spins, and other states of the spins or orbitals, which weren't searched, could shift the barrier.", "On the potential's vacancy and saddle, r²SCAN found forces of 0.07 eV/Å (rms). Relaxing them in r²SCAN moved atoms by up to 0.09 Å. That took 1 step for the vacancy and 1 step for the saddle.", "Of 6 candidate hops, the potential has a finished band for 4. With no correction for the cell's size, it has the limiting hop's top at 0.96 eV. The lowest hops that this calculation left to the potential are one of 2.51 Å along ⟨120⟩, with its top at 0.41 eV; one of 2.48 Å along ⟨120⟩, at 0.44 eV; one of 2.64 Å, at 1.18 eV. Those with no finished band include one of 3.54 Å in the ab plane, whose roughly relaxed middle lies at 3.60 eV.", "The easiest path, which crosses the crystal in the ab plane, takes 0.39 eV, by a calculation that rests partly on structures which only the potential relaxed.", "In the supercell the potential has 0.44 eV for the saddle that limits its own easiest path, and on the same structures, with no atom moved, a second potential, MACE-MPA-0, has 0.63 eV.", "The remaining notes are on the crystal's structure and ground state.", "Learned potentials relaxed some other structures of this formula and put them higher, and DFT didn't calculate them, so one may still be lower."]}, "run_times": {"this_property": ["The learned potential PET-OMat, relaxations and nudged elastic bands for a vacancy's hops, then single points of the smaller cell in MACE-MPA-0 (79 atoms, at least 4 paths, minima and saddles relaxed again with 319 atoms): 2.2 min on 16 vCPUs (AMD EPYC).", "The learned potential PET-OMat, finite-difference Hessian to precondition DFT's steps, 2 runs (79 atoms): 39 to 65 s each on 4 vCPUs.", "r²SCAN single point, 4 runs (79 atoms, 4×4×4 k-mesh, spin-polarised): 5.5 to 8.9 min each on 16 vCPUs (AMD EPYC), summing to 28 min.", "Together these used 8.1 vCPU-hours."]}}